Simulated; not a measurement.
{"formula": "NaMnTiS3", "space_group": "P-1", "property": "band gap", "method": {"name": "HSE06, without phonons or spin–orbit coupling", "program": "dft", "known_error": "In our tests on 44 magnetic insulators of 3d metals, HSE06 missed the measured gap, mostly an edge of absorption, by 0.7 eV on average, and was usually too wide."}, "notes": ["The least direct gap is taken within one spin.", "HSE06 can hold up moments and open a false gap in a compound that is really a metal, as many with one d electron or a mixed valence are.", "Coordinates of k are in the reciprocal axes of the conventional cell.", "The remaining notes are on the crystal's structure and ground state.", "r²SCAN can choose the wrong magnetic order, or give one to a crystal that really has none."], "caution": "The crystal's structure or ground state is in some doubt; see the notes after the results.", "structure": {"cell": {"a": 6.869, "b": 7.268, "c": 10.508, "alpha": 69.96, "beta": 83.79, "gamma": 74.33}, "sites": [["Na", "2i", 0.4808, 0.0267, 0.2009], ["Na", "2i", 0.481, 0.4804, 0.3035], ["Mn", "2i", 0.0644, 0.8554, 0.7432], ["Mn", "2i", 0.0687, 0.3535, 0.7612], ["Ti", "1a", 0, 0, 0], ["Ti", "1c", 0, 0.5, 0], ["Ti", "2i", 0.0018, 0.2509, 0.4884], ["S", "2i", 0.1471, 0.8395, 0.2484], ["S", "2i", 0.1561, 0.3399, 0.2485], ["S", "2i", 0.244, 0.4165, 0.5556], ["S", "2i", 0.2445, 0.7153, 0.9422], ["S", "2i", 0.2509, 0.9185, 0.5454], ["S", "2i", 0.2571, 0.21, 0.9516]], "relaxed_in": "r²SCAN", "starting_structure": "a calculated one from the Alexandria database"}, "values": {"band_gap_eV": 1.62, "gap_type": "between opposite spins", "valence_top_at": "zone-boundary point k = (0, 0.5, 0.5)", "conduction_bottom_at": "zone-boundary point k = (0.5, 0, 0)", "least_direct_gap_eV": 1.75, "least_direct_gap_at": "zone-boundary point k = (0.5, 0, 0)"}, "ground_state": {"method": "r²SCAN", "program": "dft", "energy_above_hull_meV_per_atom": 91, "band_gap_eV": 0.25, "magnetic_order": "ferrimagnetic", "kind_of_order_is_decided_in_this_method": false}, "notes_on_the_results": {"notes": ["The valence top is in the spin of the negative moments, and the conduction bottom in the other.", "The remaining notes are on the crystal's structure and ground state.", "The crystal's relaxation began in space group Cmcm with 12 atoms in the primitive cell, and didn't keep that symmetry.", "The magnetic order is undecided, since the runs disagree on how the lowest states rank.", "Against the structure on which the magnetic orders were first compared, the lowest one's relaxation strains the crystal by up to 2.4% and shifts atoms by up to 0.52 Å.", "Calculated moments can open a gap as narrow as this crystal's in one that is really a metal, as r²SCAN's do in TaSe₂, though a real gap may also be wider."]}, "run_times": {"this_property": ["HSE06 single point with band energies (24 atoms, 18 k-points, bands at 8 k-points, spin-polarised): 58 s on 16 vCPUs (AMD EPYC)."]}}